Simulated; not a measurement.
{"formula": "Zn8TeSe7", "space_group": "F-43m", "property": "a calculation that gave no result", "of": {"calculation": "a search for hops corrected by DFT", "settings": {"ion": "Se", "by": "vacancy", "directions": 1}}, "method": {"name": "a search for hops corrected by DFT, for the crystal as relaxed in r²SCAN", "program": "UPET 0.3.1, and the DFT code"}, "notes": ["The remaining notes are on the crystal's structure and ground state.", "The gap in r²SCAN is typically 20 to 30% too narrow, by our tests.", "With spin–orbit coupling a gap in r²SCAN is usually too narrow, so it needn't be nearer the real one than the gap without."], "structure": {"cell": {"a": 11.449}, "sites": [["Zn", "16e", 0.1299, 0.1299, 0.1299], ["Zn", "16e", 0.6247, 0.6247, 0.6247], ["Te", "4a", 0, 0, 0], ["Se", "4b", 0.5, 0.5, 0.5], ["Se", "24g", 0.5005, 0.25, 0.25]], "relaxed_in": "r²SCAN", "starting_structure": "an ordered model of a disordered alloy, made by putting other elements into a structure from the Materials Project or the Crystallography Open Database and relaxing it with the learned potential PET-OMat"}, "ground_state": {"method": "r²SCAN", "program": "dft", "energy_above_hull_meV_per_atom": 13, "magnetic_order": "none"}, "notes_on_the_results": {"notes": ["No barrier is given for Se by vacancies, since DFT didn't settle the vacancy in 10 steps from the learned potential's structure. The search ran in the learned potential PET-MAD, in a supercell of 64 atoms that repeats every 11.4 Å, with the crystal's lattice held. The vacancy is made by removing Se²⁻, against a uniform background charge. As the potential relaxes it in this supercell, without DFT, the vacancy is lowest at Se2. It is 0.44 eV higher at Se1. In r²SCAN, Se2 is the lowest, and Se1 is 0.18 eV higher. As DFT relaxed Se2, an atom moved 1.4 Å, so its energy may be another form's. Energies are counted from the vacancy's lowest form, and the potential's values, in the same supercell, are in brackets. Those come from structures that the potential relaxed and DFT didn't. The vacancy's hop calculated in r²SCAN is one from Se2 to Se1, of 4.05 Å along ⟨110⟩, with its saddle at 1.68 eV (1.98). DFT's steps broke off before they had settled the lowest vacancy, so that energy is only the last step's, and is no result. For the form that is 0.18 eV higher, DFT's energy is that of a structure which the potential relaxed and DFT didn't. The potential's own energies, on structures that it relaxed and DFT didn't, give 1.98 eV in this supercell. Taken as they stand, DFT's give a path in all three directions at 1.68 eV. That figure comes from a run that broke down, so it is no result. The potential's own figures are also in doubt, since the vacancy's forms shift against each other by 0.53 eV between supercells of 64 and 256 atoms. Within one search, any second potential only recalculates the energies, with no atom moved, and its figures aren't given here."]}, "run_times": {"this_calculation": ["The learned potential PET-MAD, relaxations and nudged elastic bands for a vacancy's hops (63 atoms, at least 3 paths, minima and saddles relaxed again with 255 atoms): 4.2 min on 16 vCPUs (AMD EPYC).", "The learned potential PET-MAD, finite-difference Hessian to precondition DFT's steps, 3 runs (63 atoms): 48 to 76 s each on 4 vCPUs (AMD EPYC), summing to 2.9 min.", "r²SCAN single point, 14 runs (63 atoms, 1 k-point, charged cell): 26 to 34 s each on 4 vCPUs (AMD EPYC), summing to 7.1 min.", "Together these used 1.8 vCPU-hours."]}}